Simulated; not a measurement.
{"material": "amorphous Si₆₆Al₁₄Ti₁₂B₈ oxide", "family": "silicate glasses and oxynitrides", "design": {"base": "Si", "second": "Al", "second_percent": 14, "third": "B", "third_percent": 8, "fourth": "Ti", "fourth_percent": 12, "nitrogen": 0}, "nominal_atomic_percent": {"Al": 4.84, "B": 2.77, "O": 65.4, "Si": 22.84, "Ti": 4.15}, "method": "One cell of this glass, which learned potentials quenched from the melt and DFT then relaxed. One cell's values scatter about the glass's. Springs kept the hot anions from pairing. So fast a quench leaves more disorder than a real glass has, and the composition may really crystallise or unmix. VASP then calculated the cells in r²SCAN+rVV10 at one k-point, without spin. A cell counts as relaxed if no force is over 0.15 eV/Å. A learned potential proposes how the ions follow a strain or a field, and directions in which it slides are pinned. That can leave one cell's modulus a fifth too high. The moduli are Voigt's averages, an upper bound. Neighbours are counted within 1.32 times the cation's usual distance to its three nearest anions, and their means are over the cations. The mean bond length averages each kind of bond's median. The formation energy is from the elements' crystals and molecules, whose runs had their own cutoff and k-meshes, with no correction. The electrons' responses are plain r²SCAN's. The spectrum is of independent electrons on a finer mesh, with the empty bands raised by HSE06's shift. Tauc's line is fitted where α is 30,000 to 100,000 per cm, and no gap is given where it ends well below the cells' lowest transitions. The index is at 633 nm, from ε∞ in a finite field, with that spectrum's dispersion.", "check_against_measurements": {"summary": "Against measurements on dense films and bulk glasses of oxides and oxynitrides, this method's mean error, and its root-mean-square error in a change, were: density 1% low and 5% (45 cases); Young's modulus 18% low and 21% (29 cases); index 1% high and 3% (34 cases); dielectric constant κ 3% low and 37% (76 cases); Tauc gap 13% low and 23% (31 cases, and 1 with no value). Over amorphous materials of all sorts, they were 1% high and 2% for 50 bond lengths, and 1% high and 13% for 53 coordination numbers. No formation energy or thermal conductivity was compared.", "properties": {"density": {"bar": "met", "least_change_taken_as_resolved": "12%"}, "Young's modulus": {"bar": "missed, with an error in a change of 21% (23% among films), against a bar of 11% and 64% for predicting no change", "least_change_taken_as_resolved": "26%"}, "refractive index": {"bar": "missed, with an error in a change of 4.1% among films, against a bar of 3.5% and 19% for predicting no change", "least_change_taken_as_resolved": "7%"}, "dielectric constant κ": {"bar": "missed, with an error in a change of 37% (45% among films), against a bar of 15% and 90% for predicting no change", "least_change_taken_as_resolved": "45%"}, "Tauc gap": {"bar": "missed, with an error in a change of 23%, against a bar of 9% and 39% for predicting no change", "least_change_taken_as_resolved": "26%"}, "mean bond length": {"bar": "missed, with an error in a change of 2.7% among films, against a bar of 2% and 22% for predicting no change", "least_change_taken_as_resolved": "4%"}, "mean coordination number": {"bar": "missed, with an error in a change of 13% (15% among films), against a bar of 10% and 69% for predicting no change", "least_change_taken_as_resolved": "17%"}}}, "atoms_in_the_cell": {"Al": 4, "B": 2, "O": 65, "Si": 23, "Ti": 5}, "density_g_per_cm3": 2.678, "youngs_modulus_gpa": 80.208, "mean_coordination": 4.029, "mean_bond_length_angstrom": 1.662, "formation_energy_ev_per_atom": -2.984, "static_dielectric_constant": 5.858, "refractive_index": 1.644, "tauc_gap_ev": 4.455, "bulk_modulus_gpa": 50.668, "shear_modulus_gpa": 32.442, "electronic_dielectric_constant": 2.646, "hse06_gap_between_levels_at_gamma_ev": 4.15, "failures": [], "structure_from_the_learned_potential": {"cubic_cell_side_angstrom": 10.854, "positions_angstrom": {"Al": [[8.16, 0.862, 9.053], [5.516, 0.29, 1.661], [9.705, 6.486, 5.534], [2.82, 3.53, 6.383]], "B": [[0.012, 4.075, 6.309], [7.499, 4.705, 3.294]], "O": [[9.761, 6.959, 8.782], [5.297, 0.663, 5.891], [7.316, 7.467, 1.873], [2.673, 2.626, 7.804], [3.879, 2.772, 5.129], [4.89, 10.209, 0.232], [9.816, 4.816, 6.019], [10.641, 4.328, 9.584], [1.911, 2.729, 2.057], [10.739, 0.11, 6.698], [6.625, 10.001, 2.355], [8.197, 6.119, 10.689], [10.213, 2.348, 1.848], [4.701, 6.106, 8.773], [6.637, 9.206, 6.618], [1.873, 9.573, 6.208], [5.675, 6.023, 0.313], [0.538, 10.001, 0.204], [3.651, 7.612, 10.733], [1.914, 0.243, 8.47], [3.178, 7.467, 7.133], [5.901, 3.259, 9.324], [2.637, 6.842, 2.079], [9.613, 10.757, 9.155], [8.224, 7.157, 6.091], [4.3, 9.24, 5.592], [8.755, 2.282, 10.131], [7.496, 4.837, 1.935], [1.827, 2.176, 10.301], [7.72, 1.565, 2.698], [7.836, 2.101, 7.828], [8.595, 1.513, 5.183], [0.942, 0.282, 2.526], [4.157, 1.392, 9.562], [0.421, 1.998, 4.293], [0.641, 8.863, 8.382], [1.286, 4.172, 5.965], [4.654, 0.901, 3.163], [6.176, 2.641, 4.429], [10.472, 2.871, 7.104], [10.726, 6.408, 0.378], [0.36, 8.53, 2.413], [3.842, 4.961, 6.562], [6.108, 1.704, 0.656], [6.148, 3.901, 6.67], [6.599, 8.139, 4.257], [5.924, 8.272, 9.656], [3.904, 5.257, 3.971], [2.612, 7.54, 4.565], [8.037, 4.49, 8.442], [9.212, 8.584, 10.768], [5.605, 6.709, 6.266], [1.182, 5.609, 3.524], [9.022, 0.089, 0.824], [6.849, 10.756, 9.418], [4.024, 3.27, 0.468], [0.212, 7.115, 6.474], [1.882, 4.706, 0.26], [2.684, 9.426, 1.606], [1.337, 6.338, 8.953], [8.388, 3.817, 3.845], [6.559, 5.272, 4.094], [4.842, 8.075, 2.317], [9.706, 6.671, 3.729], [4.722, 10.057, 8.168]], "Si": [[5.248, 10.054, 6.626], [2.412, 3.193, 0.58], [7.11, 6.133, 1.024], [0.808, 5.427, 10.184], [3.515, 8.058, 1.431], [5.0, 7.015, 10.07], [1.125, 9.776, 1.699], [2.692, 6.233, 3.604], [6.815, 7.794, 5.803], [5.532, 9.884, 9.635], [6.364, 8.489, 2.717], [0.329, 7.31, 8.041], [0.681, 1.861, 2.678], [9.854, 10.055, 10.573], [1.069, 10.139, 7.491], [2.938, 8.436, 5.845], [9.407, 7.074, 10.331], [6.837, 3.429, 8.017], [4.332, 6.347, 7.236], [2.643, 1.584, 8.996], [7.763, 2.347, 4.086], [5.097, 2.396, 10.443], [4.889, 1.568, 4.592]], "Ti": [[5.249, 4.491, 5.106], [0.121, 6.741, 2.552], [8.651, 1.766, 1.152], [10.299, 1.54, 5.755], [9.385, 3.39, 8.723]]}}, "structure_relaxed_by_dft": {"cubic_cell_side_angstrom": 10.841, "positions_angstrom": {"Al": [[8.151, 0.852, 9.034], [5.53, 0.287, 1.66], [9.693, 6.49, 5.528], [2.816, 3.535, 6.38]], "B": [[0.007, 4.083, 6.294], [7.504, 4.693, 3.298]], "O": [[9.763, 6.947, 8.754], [5.292, 0.681, 5.895], [7.32, 7.451, 1.872], [2.682, 2.655, 7.816], [3.857, 2.764, 5.126], [4.885, 10.192, 0.243], [9.794, 4.818, 6.002], [10.633, 4.327, 9.577], [1.904, 2.738, 2.077], [10.705, 0.098, 6.692], [6.637, 9.985, 2.354], [8.196, 6.103, 10.671], [10.187, 2.359, 1.847], [4.681, 6.085, 8.764], [6.647, 9.227, 6.609], [1.87, 9.577, 6.185], [5.67, 6.006, 0.316], [0.537, 9.974, 0.212], [3.646, 7.608, 10.719], [1.905, 0.263, 8.446], [3.176, 7.468, 7.121], [5.897, 3.266, 9.318], [2.645, 6.828, 2.07], [9.608, 10.742, 9.142], [8.234, 7.176, 6.103], [4.302, 9.244, 5.585], [8.744, 2.27, 10.109], [7.497, 4.823, 1.933], [1.823, 2.173, 10.308], [7.689, 1.554, 2.687], [7.807, 2.086, 7.813], [8.546, 1.48, 5.184], [0.927, 0.289, 2.531], [4.153, 1.389, 9.556], [0.397, 2.017, 4.301], [0.661, 8.849, 8.37], [1.286, 4.185, 5.976], [4.652, 0.891, 3.153], [6.152, 2.647, 4.411], [10.44, 2.864, 7.085], [10.725, 6.416, 0.361], [0.347, 8.517, 2.429], [3.843, 4.965, 6.53], [6.114, 1.697, 0.649], [6.127, 3.898, 6.657], [6.592, 8.124, 4.26], [5.925, 8.25, 9.65], [3.903, 5.237, 3.956], [2.624, 7.533, 4.55], [8.035, 4.481, 8.412], [9.192, 8.574, 10.742], [5.614, 6.728, 6.285], [1.172, 5.607, 3.52], [9.012, 0.093, 0.83], [6.845, 10.735, 9.418], [4.028, 3.263, 0.487], [0.231, 7.106, 6.448], [1.889, 4.707, 0.269], [2.68, 9.416, 1.625], [1.355, 6.323, 8.931], [8.39, 3.79, 3.842], [6.565, 5.259, 4.102], [4.847, 8.064, 2.315], [9.662, 6.646, 3.724], [4.715, 10.037, 8.164]], "Si": [[5.249, 10.056, 6.623], [2.413, 3.194, 0.597], [7.109, 6.115, 1.02], [0.821, 5.428, 10.173], [3.518, 8.054, 1.432], [4.991, 6.996, 10.058], [1.117, 9.762, 1.713], [2.691, 6.22, 3.594], [6.82, 7.802, 5.811], [5.528, 9.863, 9.631], [6.371, 8.472, 2.72], [0.349, 7.297, 8.019], [0.664, 1.871, 2.684], [9.842, 10.044, 10.564], [1.066, 10.132, 7.476], [2.939, 8.435, 5.829], [9.399, 7.066, 10.303], [6.824, 3.422, 8.0], [4.33, 6.343, 7.223], [2.637, 1.594, 8.995], [7.743, 2.33, 4.076], [5.095, 2.396, 10.433], [4.87, 1.566, 4.584]], "Ti": [[5.243, 4.469, 5.081], [0.096, 6.726, 2.556], [8.628, 1.769, 1.147], [10.255, 1.527, 5.75], [9.385, 3.389, 8.717]]}}, "run_times": ["melt and quench on the learned potential PET-MAD-S 1.6 (with VASP's single points, to correct its pressure), 6 runs (99 to 101 atoms): 3,192 to 3,890 s each on 4 vCPUs (Intel Xeon).", "r²SCAN+rVV10 relaxation in VASP, 6 runs (99 to 101 atoms): 365 to 1,786 s each on 16 vCPUs (AMD EPYC, Intel Xeon).", "r²SCAN response to a field in VASP, 4 runs (99 to 101 atoms): 760 to 2,585 s each on 16 vCPUs (AMD EPYC, Intel Xeon).", "r²SCAN+rVV10 force constants in VASP, 4 runs (99 to 101 atoms): 443 to 706 s each on 16 vCPUs (AMD EPYC, Intel Xeon).", "r²SCAN+rVV10 elastic constants in VASP, 6 runs (99 to 101 atoms): 954 to 1,400 s each on 16 vCPUs (AMD EPYC, Intel Xeon).", "HSE06 levels in VASP, 4 runs (99 to 101 atoms): 122 to 220 s each on 16 vCPUs (AMD EPYC, Intel Xeon).", "r²SCAN optical spectrum in VASP, 4 runs (99 to 101 atoms): 680 to 954 s each on 16 vCPUs (AMD EPYC).", "r²SCAN response to a field in VASP (again, by damped steps, as the Born charges had missed their sum rule), 2 runs (101 atoms): 1,017 to 2,738 s each on 16 vCPUs (AMD EPYC, Intel Xeon)."]}